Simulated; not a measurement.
{"fragment": "CH3OH", "formula": "CH4O", "covered_by": "acac*, 4 in the cell, or 2.5 a nm²", "abbreviations": {"acac": "acetylacetonate, C5H7O2"}, "face": "Ru(0001)", "about": "Part of a network of reactions for the thermal atomic layer deposition of Ru on itself. The slab was cut from the crystal at rev-vdW-DF2's lattice (a = 2.711, c = 4.276 Å), and is 6.4 Å thick, with its lowest 50% of atoms held. In rev-vdW-DF2's tests of this slab with Cl, CO and an adatom, a finer k-mesh than the energies' moved an energy of adsorption by up to 0.01 eV (0.5%), a wider cell (where the site was the same) by 0.01 eV (0.6%), and more held layers by 0.07 eV (3.3%), where the percentages are of those energies' mean size.", "method": "Plane-wave PAW DFT in our DFT code. rev-vdW-DF2 made the structures and vibrations, from starts that learned potentials proposed, and r²SCAN+rVV10, optB88-vdW and RPBE are single points on those structures. optB88-vdW is close kin to rev-vdW-DF2, so their agreement shows little. RPBE has no dispersion, so it binds large fragments too weakly, to the slab and to each other. A star marks what is adsorbed. Energies are electronic, with no zero-point energy unless they say so. PET-MAD ran with D3 dispersion. The slab is Ru100, with its lowest 50 atoms held, in a cell of 1.59 nm² by 25 Å, with a dipole correction. Its k-mesh is 2×2 shifted for structures and 3×3 shifted for energies, which are extrapolated from a Gaussian smearing of 0.2 eV. Each energy had a search for lower electronic states. rev-vdW-DF2's also tested for a magnet, and the other methods have spin only where it found one. In a bond or a structure the slab's atoms are marked (s) and the layer's (l), and z is from the slab's highest atom under the layer alone. Atoms count as bonded within 1.22 times the sum of their covalent radii plus 0.1 Å, and hollows of different stacking aren't told apart. Wavenumbers are with the slab held still, so by the reduced mass the stretch of a bond to one of its atoms is too low, by up to about half where that atom is much the lighter. The layer is held still too, so the stretch of a heavy atom's bond to one of its light atoms can be several times too low. The layer's copies are spectators, and whatever the equation names is added to them. Every structure has that same count, which stay whole on the slab but are arranged anew, and its energy is taken against the layer alone, as its own search arranged it, which needn't be the lowest way. What is added can squeeze the spectators into the rest of a small cell, which can cost more than on a wide face at this coverage. Only a metal atom that is added, bare or in a complex, may bond to spectators, and not if one of its ligands is their like. Any other bond to one counts as another species, and so as another step. Whether such a layer would form, or last at a process's temperature, isn't tested here.", "the_layer_alone_in_rev-vdW-DF2": {"copies_by_their_bonds": {"C to 1 Ru (×2); O to 1 Ru (×2)": 2, "C to 1 Ru (×3); O to 1 Ru; O to 2 Ru": 1, "C to 1 Ru; H to 1 Ru (×2); O to 1 Ru (×2)": 1}}, "known_errors": ["Against 9 binding energies of H, O and small molecules on Ru, Rh and Ir, derived from measurements, the mean absolute error was 0.33 eV (29% of the mean size) in rev-vdW-DF2, 0.49 (43%) in r²SCAN+rVV10, 0.33 (29%) in optB88-vdW and 0.29 (25%) in RPBE. In rev-vdW-DF2, all of them were too strong. RPBE's error is mostly that of NH₃ and two alkanes, which it binds too weakly or not at all. In rev-vdW-DF2, 7 differences between them of over 0.2 eV (0.61 on average) were 25% off, and 100% had the right sign. So rev-vdW-DF2 missed our pass mark (0.2 eV and 25%, with differences under 50% off and 85% right in sign). Trends between faces are barely tested. No measured case had a halogen, a precursor or a large ligand, or was on Mo or a compound.", "That check is of clean faces. Among spectators only two values were checked, water's binding among O on Ru and CO's barrier to burning among O on Rh (with 0.44 of a layer, against the measured 0.5), and the mean absolute error was 0.18 eV (20% of the mean size) in rev-vdW-DF2, 0.33 (37%) in r²SCAN+rVV10, 0.18 (21%) in optB88-vdW and 0.27 (30%) in RPBE. These are too few for a pass.", "A lower arrangement may exist. A fragment that is no step's reactant has seldom had such a start.", "Of 161 random states and tops on covered faces, a search twice as long from another seed found one lower by over 0.1 eV for 29 (18%), by 1.12 eV at most, and only a higher one for 25. It found one for 1 of the 2 that had none.", "In 14 random cases with no spin in the narrower cells, VASP's r²SCAN+rVV10 gave the saddles' heights over their two ends within 0.008 eV of this program's on average (1.0% of their mean size), and 0.04 eV at worst."], "search": "The learned potential PET-MAD relaxed 73 starts, and then 32 changes to the lowest. Another learned potential relaxed the lowest again. DFT relaxed 4 of the proposed structures.", "reaction": "CH3OH(g) → CH3OH*", "its_energy_eV": {"covered": {"rev-vdW-DF2": -0.83, "r²SCAN+rVV10": -1.01, "optB88-vdW": -0.89, "RPBE": 0.5, "range": "1.51 eV, 187% of their mean size (0.18 eV without RPBE)", "signs": "differ, but only by RPBE's"}, "clean": {"rev-vdW-DF2": -0.76, "r²SCAN+rVV10": -0.92, "optB88-vdW": -0.78, "RPBE": -0.12}}, "rise_from_the_clean_face_eV": {"rev-vdW-DF2": -0.08, "r²SCAN+rVV10": -0.09, "optB88-vdW": -0.11, "RPBE": 0.62, "range": "0.73 eV, 324% of their mean size (0.03 eV without RPBE)", "signs": "differ, but only by RPBE's"}, "in_rev-vdW-DF2": {"bonded": "O to 1 Ru", "bonded_on_the_clean_face": "O to 1 Ru", "bonds_to_the_slab_Å": {"O5–Ru(s)": [2.24]}, "own_bonds_Å": {"C1–H2": 1.09, "C1–H3": 1.11, "C1–H4": 1.1, "C1–O5": 1.43, "O5–H6": 1.0}, "bader_charge_e": 0.05, "bader_charges_e": {"C1": 0.46, "H2": 0.07, "H3": -0.01, "H4": 0.0, "O5": -1.09, "H6": 0.62}, "work_function_eV": {"the_layer_alone": 3.63, "with_it": 3.52}, "wavenumbers_cm-1": "82 121 166 176 214 309 779 1003 1105 1127 1389 1405 1430 1437 2885 2963 3059 3131", "to_the_nearest_spectators_Å": ["H6–O(l) 1.64", "H3–H(l) 2.05", "O5–H(l) 2.57"], "structure_Å": "C1 0.00 0.00 2.98; H2 -0.21 1.07 3.01; H3 -0.89 -0.53 2.59; H4 0.25 -0.37 3.99; O5 1.12 -0.20 2.11; H6 1.48 -1.13 2.23; Ru(s) 1.01 0.01 -0.11; O(l) 2.46 -2.40 1.93; H(l) -2.23 -2.08 2.67; H(l) 3.68 -0.01 2.11"}, "notes": ["Some of the clean face's values are from a cell of another width."], "run_times": ["a search for a fragment's layers with the learned potential PET-MAD (226 atoms): 8,138 s on 16 vCPUs (AMD EPYC).", "anneals by molecular dynamics, and relaxations with a learned potential, and not DFT (156 atoms): 108 s on one shared H100.", "relaxations with a learned potential, and not DFT, 2 runs (156 to 162 atoms): 2 to 3 s each on one shared H100.", "rev-vdW-DF2 relaxation of a slab in our DFT code, 8 runs (156 to 162 atoms): 301 to 1,328 s each on 16 vCPUs (AMD EPYC, Intel Xeon).", "a run of our DFT code that needed more memory (156 atoms): 382 s on 16 vCPUs (AMD EPYC).", "rev-vdW-DF2 single point on a slab in our DFT code, with a search for lower electronic states (156 atoms): 546 s on 32 vCPUs (AMD EPYC).", "a search for a fragment's poses with the learned potential PET-MAD (106 atoms): 218 s on 16 vCPUs (AMD EPYC).", "a search for a fragment's poses among spectators with the learned potential PET-MAD (162 atoms): 1,416 s on 16 vCPUs (AMD EPYC).", "rev-vdW-DF2 single point on a slab in our DFT code, with a search for lower electronic states, 3 runs (156 to 162 atoms): 96 to 1,090 s each on 16 vCPUs (AMD EPYC).", "r²SCAN+rVV10 single point on a slab in our DFT code, with a search for lower electronic states, 2 runs (156 to 162 atoms): 575 to 576 s each on 16 vCPUs (AMD EPYC).", "optB88-vdW single point on a slab in our DFT code, with a search for lower electronic states, 2 runs (156 to 162 atoms): 157 to 174 s each on 16 vCPUs (AMD EPYC).", "RPBE single point on a slab in our DFT code, with a search for lower electronic states, 2 runs (156 to 162 atoms): 99 to 143 s each on 16 vCPUs (AMD EPYC).", "rev-vdW-DF2 force constants of an adsorbate by finite differences in our DFT code (162 atoms): 1,482 s on 16 vCPUs (AMD EPYC)."]}